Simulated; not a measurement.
{"formula": "MoNi", "space_group": "Cmcm", "property": "orbital make-up of the electronic states", "method": {"name": "r²SCAN, with Löwdin's projections of the states", "program": "our DFT code", "known_error": "In our tests on 61 crystals, our DFT code and VASP agreed within 0.05 eV on a centre and 1 point on a share nine times in ten, but another choice of orbitals often changes a share by 10 to 60% of itself, and typically moves a centre by 0.1 eV, or by 0.3 for an early metal's d and 0.7 for a metal's p."}, "notes": ["Our DFT code projects the states on free atoms' orbitals, made orthogonal by Löwdin's method, and our own script averages over energy, so counts and shares are approximate.", "A shell's centre is the mean energy of the middle 80% of its filled states, over all its element's atoms, and its marks are the means around their 10% and 90% points. Its count includes its share of the bonds, so a formally empty shell has one too.", "Energies are from the Fermi level, and states are counted down to −12 eV, or −17 for Mo 4d. A shell may have gaps between its marks, so its centre is a mean and needn't be a level. Weight in a distant band can pull a mark far out, and the centre too.", "Densities of states are of both spins, and are converged to about 5%, except beside narrow peaks and in dips. Those at the Fermi level are averaged over about 0.1 eV, so beside a steep edge they take in its tail.", "The rest of the states lies in shells that aren't named, such as most elements' outer s, or in no orbital, as between the atoms. Most metals' empty p shells aren't projected on, so their neighbours' counts and shares take in part of that weight."], "structure": {"cell": {"a": 2.56, "b": 9.863, "c": 4.087}, "sites": [["Mo", "4c", 0, 0.165, 0.25], ["Ni", "4c", 0, 0.4341, 0.25]], "relaxed_in": "r²SCAN", "starting_structure": "a calculated one from the Alexandria database"}, "values": {"filled_shells": {"Mo 4d": {"electrons_per_atom": 5.3, "centre_eV": -2.7, "lower_mark_eV": -4.9, "upper_mark_eV": -0.5}, "Ni 3d": {"electrons_per_atom": 8.8, "centre_eV": -2.21, "lower_mark_eV": -4.0, "upper_mark_eV": -0.8}}, "states_at_the_fermi_level_per_eV_per_atom": 0.78, "mean_states_per_eV_per_atom_in_ranges_from_the_fermi_level": {"−1.5 to 0 eV": 1.47, "−0.3 to 0 eV": 0.93, "0 to 0.3 eV": 0.61, "0 to 1.5 eV": 0.66}, "shares_at_the_fermi_level_percent": {"Mo 4d": 46, "Ni 3d": 45, "the rest": 9}, "states_at_the_fermi_level_per_eV_per_atom_of_its_element": {"Mo 4d": 0.71, "Ni 3d": 0.71}}, "ground_state": {"method": "r²SCAN", "program": "our DFT code", "energy_above_hull_meV_per_atom": 58, "magnetic_order": "none"}, "notes_on_the_results": {"notes": ["Within 1.5 eV of the Fermi level the density of states, per eV and atom and averaged over about 0.1 eV, is highest (1.98) at −1.30 eV. Within 1.5 eV of the Fermi level it is lowest (0.42) at +0.40 eV.", "The remaining notes are on the crystal's structure and ground state.", "Another structure of this formula, one built by analogy with a form of MoCo, in space group R-3m, lies 14 meV per atom below the crystal."]}, "run_times": {"this_property": ["Our DFT code, r²SCAN single point with density of states (4 atoms, 1,764 k-points, 10,816-point k-mesh for the density of states): 16 s on 16 vCPUs (Intel Xeon)."]}}